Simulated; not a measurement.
{"formula": "Mn4GeS8", "space_group": "R-3m", "property": "relaxed structure and formation energy", "method": {"name": "r²SCAN", "program": "dft", "known_error": "On magnetic metals in our tests, it missed measured formation enthalpies by 0.08 eV per atom and volumes by 2% on average. Its competing phases and elements may have used any of our builds. Put on one zero, their energies agreed within 0.13 meV per atom in nine of ten, but about one magnetic run in fifty ended in another state."}, "notes": ["A learned potential took the relaxation's first steps, and DFT finished it. No distortion of lower symmetry was looked for, except any that an order of spins or orbitals brings, so the crystal may be unstable against one.", "The hull is built from a list of measured and predicted phases of these elements, in the same method. Most of those were relaxed by a learned potential and then loosely by DFT, which in a few left the potential's cell as it was.", "In our tests the cohesive energies of 22 transition metals missed by 0.4 eV per atom on average, and a compound carries its elements' errors in proportion.", "The states at the Fermi level are averaged over about 0.1 eV.", "A label such as Mn1 counts that element's sites, in the structure's order.", "Without a U, r²SCAN can turn an insulating sulfide or selenide with moments into a metal, as r²SCAN did GaV₄S₈ in our tests, though most such metals had no gap in HSE06 either.", "r²SCAN can give a metal moments that are too large, or that the real one lacks, and can choose the wrong order."], "caution": "Some of these results are doubtful; see the notes after them.", "structure": {"cell": {"a": 6.942, "c": 17.855}, "sites": [["Mn", "3a", 0, 0, 0], ["Mn", "9e", 0.5, 0, 0], ["Ge", "3b", 0, 0, 0.5], ["S", "6c", 0, 0, 0.2615], ["S", "18h", 0.1615, 0.8385, 0.5908]], "relaxed_in": "r²SCAN", "before_relaxation": {"source": "a calculated one from the Alexandria database", "space_group": "R-3m", "cell": {"a": 6.81, "c": 18.256}, "sites": [["Mn", "3a", 0, 0, 0], ["Mn", "9e", 0.5, 0, 0], ["Ge", "3b", 0, 0, 0.5], ["S", "6c", 0, 0, 0.2629], ["S", "18h", 0.1612, 0.8388, 0.5932]]}}, "values": {"formation_energy_eV_per_atom": -0.72, "energy_above_hull_meV_per_atom": 79, "cohesive_energy_eV_per_atom": 3.83, "band_gap_eV": 0.0, "states_at_fermi_level_per_eV_per_atom": 0.39, "unenhanced_sommerfeld_coefficient_mJ_per_K2_per_mol_of_atoms": 0.92, "density_g_per_cm3": 3.67, "volume_Å3_per_atom": 19.11, "magnetic_order": "ferromagnetic", "kind_of_order_is_decided_in_this_method": true, "net_moment_μB_per_formula_unit": 14.02, "dimensions_of_bonding": 3, "is_polar": false, "nearest_neighbours_Å": {"Mn–S": 2.38, "Ge–S": 2.53}, "neighbours": {"Mn1": "6 S at 2.47 Å [MnS₆ octahedron]", "Mn2": "6 S (2 at 2.38 and 4 at 2.39 Å) [MnS₆ octahedron, angles 87 to 93°]", "Ge": "6 S at 2.53 Å [GeS₆ octahedron, angles 83 to 97°]", "S1": "3 Mn at 2.38 Å", "S2": "3 Mn (2 at 2.39 and 1 at 2.47 Å) and 1 Ge at 2.53 Å"}, "shortest_distances_of_other_pairs_Å": {"Mn–Mn": 3.47, "Mn–Ge": 3.59}, "lowest_mixture_of_other_formulas": [{"formula": "Mn2GeS4", "space_group": "Pnma", "share_of_atoms": 0.538, "formation_energy_eV_per_atom": -0.813}, {"formula": "MnS2", "space_group": "P-3m1", "share_of_atoms": 0.462, "formation_energy_eV_per_atom": -0.782, "structure_is_by_analogy": true}], "energy_above_that_mixture_meV_per_atom": 79}, "notes_on_the_results": {"notes": ["Through its 6 S, Mn1 shares edges with 6 Mn, and corners with 6 Ge. Through its 6 S, Mn2 shares edges with 6 Mn and 2 Ge. Through its 6 S, Ge shares edges with 6 Mn, and corners with 6 Mn.", "The formation energy is relative to antiferromagnetic δ-Mn (lower in r²SCAN than its usual form), diamond Ge and orthorhombic S₈.", "Another structure of this formula, one built by analogy in space group F222, lies 10 meV per atom below the crystal. That structure has a formation energy of −0.730 eV per atom and 20.5 Å³ per atom, and is listed with 13 atoms in its primitive cell. On its own mesh of k-points, that structure's gap is 0.4 eV in r²SCAN (a full calculation may find another magnetic order, and a gap that differs by about 1 eV).", "The Mn ions lie on a symmetry axis and, by a rough count from the net moment, may have their d level partly filled, and no run started from a Jahn–Teller distortion that alternates from ion to ion. So r²SCAN could have missed a gap that needs such a distortion, or an order of the orbitals or charges."]}, "run_times": {"relaxation_and_ground_state": ["The learned potential PET-OMat, first guess at the structure, which DFT may not use (13 atoms): 7 s on 4 vCPUs (AMD EPYC).", "r²SCAN single point (13 atoms, 50 k-points, spin-polarised): 10 s on 4 vCPUs (AMD EPYC).", "r²SCAN single point, 16 runs (spin-polarised): from 7 s (13 atoms, 6×6×6 k-mesh, light settings) to 27 s (26 atoms, 192 k-points) on 16 vCPUs (AMD EPYC), summing to 3.7 min.", "r²SCAN relaxation, 4 runs (spin-polarised): from 15 s (13 atoms, 196 k-points, 6 steps) to 46 s (26 atoms, 108 k-points, 7 steps) on 16 vCPUs (AMD EPYC), summing to 2.1 min.", "r²SCAN single point with band energies (13 atoms, 7×7×7 k-mesh, bands at 111 k-points, spin-polarised): 18 s on 16 vCPUs (AMD EPYC).", "Together these used 98 vCPU-minutes."]}}